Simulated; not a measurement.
{"formula": "Y2S3", "space_group": "P2_1/m", "property": "relaxed structure and ground state", "method": {"name": "PBEsol", "program": "VASP 6.6.1", "in_general": "The crystal is relaxed with density functional theory in VASP, a plane-wave PAW code, using PBEsol, a GGA functional, with spin. DFT starts from a learned potential's guess (PET-MAD or PET-OMat) where that lies near the starting structure, and from the starting structure too where the guess goes far. A few collinear magnetic orders are tried wherever a moment survives, and the relaxation keeps the starting symmetry unless such an order lowers it. All this is at 0 K, for perfectly ordered crystals, without zero-point energy, spin–orbit coupling, a Hubbard U or long-range dispersion forces. VASP gives the energies, forces and stresses, and our own optimiser moves the atoms and the cell, with the stress corrected for the finite cutoff."}, "values": {"volume_Å3_per_atom": 23.05, "density_g_per_cm3": 3.95, "formation_energy_eV_per_atom": -2.144, "band_gap_eV": 1.33, "least_direct_gap_eV": 1.33, "magnetic_order": "none"}, "structure": {"cell": {"a": 10.098, "b": 3.979, "c": 17.41, "beta": 98.66}, "sites": [["Y", "2e", 0.016, 0.25, 0.1018], ["Y", "2e", 0.3104, 0.25, 0.4782], ["Y", "2e", 0.3109, 0.25, 0.7784], ["Y", "2e", 0.3765, 0.25, 0.0698], ["Y", "2e", 0.6698, 0.25, 0.7185], ["Y", "2e", 0.95, 0.25, 0.3856], ["S", "2e", 0.1324, 0.25, 0.9676], ["S", "2e", 0.1796, 0.25, 0.3173], ["S", "2e", 0.2335, 0.25, 0.6255], ["S", "2e", 0.4459, 0.25, 0.9245], ["S", "2e", 0.4938, 0.25, 0.2323], ["S", "2e", 0.5473, 0.25, 0.5758], ["S", "2e", 0.7874, 0.25, 0.8702], ["S", "2e", 0.8646, 0.25, 0.2198], ["S", "2e", 0.8856, 0.25, 0.5341]], "relaxed_in": "PBEsol", "starting_structure": "a measured one from the Crystallography Open Database", "before_relaxation": {"space_group": "P2_1/m", "cell": {"a": 10.174, "b": 4.011, "c": 17.523, "beta": 98.6}, "sites": [["Y", "2e", 0.0132, 0.25, 0.102], ["Y", "2e", 0.3111, 0.25, 0.4797], ["Y", "2e", 0.3131, 0.25, 0.7798], ["Y", "2e", 0.375, 0.25, 0.0699], ["Y", "2e", 0.6711, 0.25, 0.719], ["Y", "2e", 0.9507, 0.25, 0.3847], ["S", "2e", 0.1337, 0.25, 0.9683], ["S", "2e", 0.1794, 0.25, 0.3155], ["S", "2e", 0.2326, 0.25, 0.6269], ["S", "2e", 0.4486, 0.25, 0.9243], ["S", "2e", 0.4923, 0.25, 0.232], ["S", "2e", 0.5495, 0.25, 0.5758], ["S", "2e", 0.7891, 0.25, 0.8698], ["S", "2e", 0.8629, 0.25, 0.2183], ["S", "2e", 0.8847, 0.25, 0.5333]]}}, "measured": ["Measured at 293 K: a = 10.174 Å, b = 4.011 Å, c = 17.523 Å and β = 98.60° (European Journal of Solid State and Inorganic Chemistry 29, 1015, 1992; COD 4030479). The relaxed volume is 2.2% smaller. In the measured cell, the relaxed fractional coordinates put every atom within 0.04 Å of its measured place."], "notes_on_the_results": {"notes": ["Relaxed Y₂S₃: space group P2_1/m, 30 atoms in the primitive cell, 23.05 Å³ per atom, 3.95 g/cm³", "Neighbours: Y1 and Y3 have 6 S at 2.66 to 2.83 Å [YS₆ octahedron, angles 77 to 109°]. Y2, Y4 and Y6 have 7 S at 2.67 to 2.91 Å. Y5 has 6 S at 2.60 to 2.80 Å [YS₆ octahedron, angles 84 to 98°]. S1, S2 and S3 have 4 Y at 2.64 to 2.91 Å. S4 and S6 have 4 Y at 2.60 to 2.73 Å. S5 and S7 have 5 Y at 2.73 to 2.90 Å. S8 has 4 Y (2 at 2.67, 1 at 2.74 and 1 at 2.89 Å). S9 has 5 Y (1 at 2.76, 2 at 2.79 and 2 at 2.82 Å). The shortest Y–Y distance is 3.75 Å.", "Formation energy: −2.144 eV per atom, from hcp Y (space group P6_3/mmc) and orthorhombic S₈ (space group Fddd).", "Magnetism: no moments survive from a start with parallel spins.", "Band gap (PBEsol): 1.33 eV, direct, at Γ."]}, "run_times": {"this_calculation": ["VASP, PBEsol single point, 2 runs (30 atoms): 3.3 min (8 k-points, spin-polarised, light settings) and 5.6 min (30 k-points) on 32 vCPUs (AMD EPYC).", "The learned potential PET-OMat, finite-difference Hessian to precondition DFT's relaxation, 2 runs (30 atoms): 12 to 19 s each on 4 vCPUs.", "VASP, PBEsol relaxation, 2 runs (30 atoms): 24 min (8 k-points, 14 steps) and 42 min (30 k-points, 15 steps) on 32 vCPUs (AMD EPYC).", "VASP, PBEsol single point with band energies (30 atoms, 16 k-points, bands at 57 k-points): 7.8 min on 32 vCPUs (AMD EPYC).", "Together these used 44 vCPU-hours."]}}